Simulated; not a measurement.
{"formula": "ZrIBr2", "space_group": "Ama2", "property": "orbital make-up of the electronic states", "method": {"name": "r²SCAN+rVV10, with Löwdin's projections of the states", "program": "our DFT code", "known_error": "In our tests on 61 crystals, our DFT code and VASP agreed within 0.05 eV on a centre and 1 point on a share nine times in ten, but another choice of orbitals often changes a share by 10 to 60% of itself, and typically moves a centre by 0.1 eV, or by 0.3 for an early metal's d and 0.7 for a metal's p."}, "notes": ["Our DFT code projects the states on free atoms' orbitals, made orthogonal by Löwdin's method, and our own script averages over energy, so counts and shares are approximate.", "A shell's centre is the mean energy of the middle 80% of its filled states, over all its element's atoms, and its marks are the means around their 10% and 90% points. Its count includes its share of the bonds, so a formally empty shell has one too.", "Energies are from the valence-band top, and states are counted down to −17 eV. A shell may have gaps between its marks, so its centre is a mean and needn't be a level. Weight in a distant band can pull a mark far out, and the centre too.", "The shares of the highest filled and the lowest empty state are means over any states that are degenerate with them. Those within 0.3 eV can differ, since a flatter band nearby can outweigh that state.", "The rest of the states lies in shells that aren't named, such as most elements' outer s, or in no orbital, as between the atoms. Most metals' empty p shells aren't projected on, so their neighbours' counts and shares take in part of that weight.", "These states are calculated without spin–orbit coupling, which would split Br 4p and I 5p, and could mix or swap the make-up of the band edges.", "The remaining notes are on the crystal's structure and ground state.", "The ground state's two gaps alone don't show whether spin–orbit coupling has inverted the bands.", "r²SCAN+rVV10 can choose the wrong magnetic order, or give one to a crystal that really has none."], "caution": "The crystal's structure or ground state is in some doubt; see the notes after the results.", "structure": {"cell": {"a": 6.307, "b": 6.821, "c": 12.45}, "sites": [["Zr", "4a", 0, 0, 0], ["I", "4b", 0.25, 0.1854, 0.1665], ["Br", "4b", 0.25, 0.1621, 0.8464], ["Br", "4b", 0.25, 0.1796, 0.4911]], "relaxed_in": "r²SCAN+rVV10", "starting_structure": "a calculated one from the Open Quantum Materials Database"}, "values": {"filled_shells": {"Zr 4d": {"electrons_per_atom": 2.8, "centre_eV": null, "lower_mark_eV": null, "upper_mark_eV": -0.8}, "I 5p": {"electrons_per_atom": 5.2, "centre_eV": -3.99, "lower_mark_eV": -5.5, "upper_mark_eV": -2.9}, "Br 4p": {"electrons_per_atom": 5.3, "centre_eV": -4.82, "lower_mark_eV": -6.0, "upper_mark_eV": -3.5}}, "shares_within_0.3_eV_of_the_valence_band_top_percent": {"Zr 4d": 78, "Br 4p": 11, "I 5p": 8, "the rest": 3}, "shares_within_0.3_eV_of_the_conduction_band_bottom_percent": {"Zr 4d": 77, "Br 4p": 11, "I 5p": 7, "the rest": 5}, "shares_of_the_highest_filled_state_percent": {"Zr 4d": 78, "Br 4p": 11, "I 5p": 8, "the rest": 3}, "shares_of_the_lowest_empty_state_percent": {"Zr 4d": 74, "Br 4p": 10, "I 5p": 9, "the rest": 7}}, "ground_state": {"method": "r²SCAN+rVV10", "program": "our DFT code", "energy_above_hull_meV_per_atom": 7, "magnetic_order": "antiferromagnetic"}, "notes_on_the_results": {"notes": ["Part of Zr 4d lies far down, among the s bands, which pull its lower mark down to −9.2 eV, and can pull its centre too, which comes out at −4.11 eV, so neither is given as a value.", "The remaining notes are on the crystal's structure and ground state.", "In r²SCAN+rVV10, a gap as narrow as this crystal's is often half the real one, or less."]}, "run_times": {"this_property": ["Our DFT code, r²SCAN+rVV10 single point with density of states (16 atoms, 90 k-points, 360-point k-mesh for the density of states, spin-polarised): 3.6 min on 16 vCPUs (Intel Xeon)."]}}